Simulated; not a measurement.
{"material": "amorphous Zr₅₀Nb₃₀La₂₀ oxide", "nominal_atomic_percent": {"La": 6.56, "Nb": 9.84, "O": 67.21, "Zr": 16.39}, "how_its_cells_were_made": "The learned potential PET-MAD-S 1.6 cooled 6 melts of about 98 atoms (starting temperature 3800 to 4400 K) at 83 to 97 K/ps, with its pressure corrected to DFT's, to 45% of their starting temperature, and then to 300 K in a few ps. VASP, in r²SCAN+rVV10 without spin, then relaxed each glass's atoms and volume at 0 K. Springs kept the hot anions from pairing. So fast a quench leaves more disorder than a real glass has, and the composition may really crystallise or unmix.", "cell": "Number 4 of 6. One cell's values scatter about the glass's.", "atoms_in_the_cell": {"La": 7, "Nb": 9, "O": 65, "Zr": 16}, "structure": {"method": "A learned potential's quench, last relaxed in r²SCAN+rVV10 by our DFT code.", "cubic_cell_side_angstrom": 10.903, "positions_angstrom": {"La": [[10.05, 8.44, 6.24], [3.19, 6.6, 9.42], [6.29, 5.85, 4.03], [7.14, 9.71, 9.37], [7.69, 2.59, 10.16], [4.13, 8.87, 1.12], [10.85, 0.47, 3.11]], "Nb": [[1.78, 0.62, 6.59], [2.63, 6.45, 6.03], [7.09, 10.63, 1.72], [6.79, 9.4, 5.15], [0.15, 4.34, 10.85], [0.89, 1.29, 10.22], [0.35, 8.87, 10.53], [8.64, 4.34, 6.53], [5.54, 4.36, 7.77]], "O": [[6.74, 5.25, 6.26], [0.29, 8.9, 1.61], [2.17, 10.07, 7.69], [7.37, 6.81, 9.61], [9.51, 7.97, 0.12], [9.56, 3.06, 7.66], [10.79, 10.56, 9.83], [8.29, 10.16, 6.1], [3.88, 0.43, 6.28], [5.18, 10.64, 2.4], [10.62, 4.41, 5.88], [5.35, 1.83, 0.3], [7.64, 0.41, 0.03], [1.54, 3.19, 9.69], [8.64, 8.33, 8.16], [9.37, 5.21, 0.08], [9.48, 1.32, 4.84], [10.33, 9.04, 3.93], [5.64, 2.6, 8.7], [2.71, 0.97, 9.71], [1.14, 1.02, 1.07], [6.36, 3.62, 3.7], [6.06, 8.79, 7.08], [1.87, 0.49, 4.7], [1.29, 7.48, 5.18], [4.75, 6.57, 0.57], [0.27, 7.73, 9.0], [7.4, 9.22, 3.35], [0.01, 10.58, 6.37], [4.14, 5.51, 5.43], [2.16, 8.59, 10.7], [1.84, 4.62, 4.11], [4.51, 8.76, 9.52], [7.61, 6.77, 2.18], [4.94, 3.14, 6.32], [3.53, 3.52, 0.87], [5.39, 0.11, 8.38], [6.52, 4.23, 0.8], [6.16, 0.42, 5.07], [9.03, 6.08, 7.29], [7.82, 0.94, 8.14], [9.01, 10.31, 1.95], [3.31, 7.7, 7.14], [10.22, 2.55, 10.58], [7.63, 7.6, 5.41], [2.69, 7.0, 2.42], [4.9, 9.05, 4.74], [7.11, 1.6, 2.38], [10.46, 6.57, 3.03], [9.74, 2.97, 2.96], [7.64, 2.6, 6.09], [2.16, 2.7, 6.33], [1.7, 5.59, 0.07], [8.58, 4.63, 4.55], [2.65, 9.65, 3.04], [7.37, 4.34, 8.39], [0.71, 4.18, 1.83], [3.96, 4.33, 8.95], [4.01, 2.01, 3.6], [1.97, 5.37, 7.32], [4.26, 4.59, 3.03], [6.55, 9.04, 0.73], [5.3, 6.23, 8.12], [10.82, 5.04, 8.97], [0.5, 1.54, 7.87]], "Zr": [[9.18, 8.22, 2.32], [7.05, 7.04, 7.42], [5.97, 1.35, 6.93], [9.47, 6.62, 9.35], [4.14, 9.58, 7.78], [4.0, 10.83, 4.14], [2.59, 5.05, 1.93], [3.91, 2.56, 10.02], [0.71, 3.64, 7.62], [6.68, 6.19, 0.49], [1.3, 8.16, 3.22], [10.62, 4.66, 3.71], [3.49, 3.51, 4.83], [5.27, 2.93, 2.03], [8.04, 2.55, 3.95], [9.37, 1.02, 6.81]]}}, "density": {"method": "The volume that VASP's r²SCAN+rVV10 gave after the learned potential's quench.", "known_error": "It was 4% from the measured density (root mean square) in 45 oxide glasses and dense films.", "g_per_cm3": 5.52}, "thermal_conductivity": {"method": "Calculated by the harmonic theory of Allen and Feldman, in r²SCAN+rVV10 without spin, by our plane-wave PAW DFT code. That relaxed the cell's atoms again at its volume, to 0.003 eV/Å, and found its force constants by perturbation theory, at 500 eV and Γ. They were interpolated to 4×4×4 wavevectors, with the long-ranged forces of the Born charges. A mode's diffusivity sums its couplings to the others by the heat flux, and we gave that sum's delta function a Gaussian's standard deviation of 1.1 meV, which is four spacings of the lower half of the modes. The modes have Bose–Einstein statistics, and the structure is frozen at every temperature. Anharmonicity, the long free paths of sound waves, any electrons' heat and a film's interfaces are left out.", "known_error": "It usually reads low, and it failed its check on films. For about 55 bulk oxide glasses at room temperature, it gave a median 0.8 of the measured value, and 0.65 to 1.1 for eight in ten. About a quarter of those were measured as diffusivities, which we multiplied by our own heat capacities. For 19 oxide and nitride films the median was 0.8 too, but that range was 0.5 to 1.6, and it predicted the changes between one laboratory's films no better than assuming none. In–Zn and In–Ga–Zn oxides read 0.45 to 0.75, and no oxide of Hf or Zr could be checked. Other temperatures are nearly unchecked, and the cold values can be much lower still, as Si₃N₄'s was at 100 K.", "cautions": ["Some of these results are doubtful; see the notes after them."], "at_300_k_w_per_m_k": 0.898, "along_x_y_and_z_at_300_k_w_per_m_k": [0.958, 0.85, 0.885], "by_temperature_w_per_m_k": {"100 K": 0.455, "150 K": 0.627, "200 K": 0.75, "250 K": 0.836, "300 K": 0.898, "400 K": 0.974, "500 K": 1.02, "600 K": 1.04}, "notes_on_the_results": {"cautions": ["In this cell, some interpolated modes away from Γ are imaginary, and are left out."]}}, "dielectric_response": {"method": "Perturbation theory in r²SCAN+rVV10 by our DFT code, on a shifted 2×2×2 mesh, with the ions' part from the harmonic modes at Γ. One soft mode can dominate that part in a cell.", "known_error": "These weren't themselves checked against measurements. In 356 oxide cells both constants were a median 2% above those of a method in VASP, whose static constant erred by about 25% against measured oxides. That one was 1.6 to 1.8 times too high for five of nine films with much La or Zr, and only 0.4 to 0.6 of the four highest measured constants, those of Nb₂O₅, SrTa₂O₆, LaLuO₃ and a bismuth borate.", "electronic_dielectric_constant": 4.64, "static_dielectric_constant": 22.9, "mean_born_charges_e": {"La": 4.44, "Nb": 5.63, "O": -2.52, "Zr": 5.14}}, "run_times": ["r²SCAN+rVV10 relaxation, perturbation theory with a field and Allen–Feldman sums in our DFT code (97 atoms): 509 s on 16 vCPUs (AMD EPYC)."]}